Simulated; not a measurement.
{"formula": "YCuGa", "space_group": "Pnma", "property": "plasma frequency and Fermi velocity", "method": {"name": "r²SCAN", "program": "The DFT code and BoltzTraP2 26.3.1", "known_error": "In our tests on 28 metals, its plasma frequencies missed the measured ones by 13% in the median and were mostly too high, most of all in the magnets Fe and FeSn, at 1.7 and 2.6 times the measured."}, "notes": ["BoltzTraP2 interpolated the bands from 2760 irreducible k-points. The sums over the Fermi surface are at 300 K, without spin–orbit coupling. The plasma frequency is Drude's, unscreened. All electrons are taken to have one mean free path λ, which isn't calculated. Correlations that make electrons heavier are left out."], "structure": {"cell": {"a": 7.035, "b": 4.332, "c": 7.403}, "sites": [["Y", "4c", 0.0057, 0.25, 0.2144], ["Cu", "4c", 0.2974, 0.25, 0.9173], ["Ga", "4c", 0.2004, 0.25, 0.5862]], "relaxed_in": "r²SCAN", "starting_structure": "a calculated one from the Alexandria database"}, "values": {"plasma_frequency_eV": 3.66, "rms_fermi_velocity_1e5_m_per_s": 4.42, "resistivity_times_mean_free_path_1e-16_ohm_m2": 17.4, "lowest_plasma_frequency_eV": 3.35, "highest_plasma_frequency_eV": 4.2, "resistivity_times_mean_free_path_along_best_axis_1e-16_ohm_m2": 13.6, "resistivity_times_mean_free_path_along_worst_axis_1e-16_ohm_m2": 22.5}, "ground_state": {"method": "r²SCAN", "program": "dft", "energy_above_hull_meV_per_atom": 0, "magnetic_order": "none"}, "notes_on_the_results": {"notes": ["The plasma frequency is 4.20 eV along b, 3.38 along a and 3.35 along c, with a root mean square of 3.66. On their own k-mesh, these sums have 0.49 states per eV and atom at the Fermi level.", "The resistivity times λ is 13.6 × 10⁻¹⁶ Ω m² along b, 18.4 along a and 22.5 along c, with a harmonic mean of 17.4."]}, "run_times": {"this_property": ["r²SCAN single point with band energies, 11 runs (12 atoms, 192 k-points): from 10 s (bands at 69 k-points) to 39 s (bands at 1,078 k-points) on 16 vCPUs (AMD EPYC), summing to 4.7 min.", "BoltzTraP2, band interpolation and Boltzmann transport, 5 runs (12 atoms, 8 bands): from 3 s (69 irreducible k-points) to 48 s (2,760 irreducible k-points) on 4 vCPUs (AMD EPYC), summing to 70 s.", "Together these used 79 vCPU-minutes."]}}